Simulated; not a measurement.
{"formula": "MgNi3As2", "space_group": "C2/m", "property": "Bader charges", "method": {"name": "r²SCAN, with Bader's analysis of the density", "program": "our DFT code", "known_error": "In our tests on over 100 crystals, our DFT code's and VASP's mean charges of an element differed by 0.01 e in the median, and by about 0.3 e at most, in perchlorates, where our DFT code's match a calculation with all the electrons."}, "notes": ["Sites are numbered by element in the order of the structure's list, and are given only where an element's atoms differ by 0.05 e or more.", "A Bader charge is not an oxidation state: in a salt it's usually smaller, and in an alloy it also counts how the atoms share the space.", "Our own script averages the atoms' charges, and gives any maximum of the density on a bond between two like atoms of a non-metal or metalloid to those atoms.", "Electrons between the atoms, as in an electride, count as an atom's unless the density has a maximum there."], "structure": {"cell": {"a": 14.656, "b": 3.812, "c": 6.274, "beta": 110.06}, "sites": [["Mg", "4i", 0.1185, 0, 0.1432], ["Ni", "4i", 0.0749, 0, 0.6807], ["Ni", "4i", 0.3101, 0, 0.0973], ["Ni", "4i", 0.3519, 0, 0.516], ["As", "4i", 0.2359, 0, 0.7052], ["As", "4i", 0.4892, 0, 0.2236]], "relaxed_in": "r²SCAN", "starting_structure": "a calculated one from the Alexandria database"}, "values": {"mean_charges_e": {"Mg": 1.65, "Ni": -0.12, "As": -0.65}, "charges_of_unlike_sites_e": {"Ni1": -0.08, "Ni2": -0.13, "Ni3": -0.15, "As1": -0.59, "As2": -0.71}, "mean_basin_volumes_Å3": {"Mg": 5.8, "Ni": 12.7, "As": 19.2}}, "ground_state": {"method": "r²SCAN", "program": "our DFT code", "energy_above_hull_meV_per_atom": 90, "magnetic_order": "none"}, "notes_on_the_results": {"notes": ["The remaining notes are on the crystal's structure and ground state.", "Another structure of this formula, one from Alexandria in space group C2/m too but with its atoms arranged differently, lies 78 meV per atom below the crystal."]}, "run_times": {"this_property": ["Our DFT code, r²SCAN single point with Bader charges (12 atoms, 600 k-points): 40 s on 16 vCPUs (Intel Xeon)."]}}